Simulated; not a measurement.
{"title": "Dissociative adsorption, on bare monoclinic HfO₂(-111): SiCl₄ dissociates at its bond to Cl", "sort": "dissociative adsorption", "process": "Steps of this sort occur in chemical vapour and atomic layer deposition. These molecules and this surface are one of many combinations that were calculated for comparison, and need not be a working process.", "equation": "SiCl₄ → SiCl₃* + Cl*", "notation": "A star marks what is bound to the surface.", "surface": "bare monoclinic HfO₂(-111)", "molecules": ["SiCl₄, silicon tetrachloride"], "series": [{"series": "on several surfaces: SiCl₄ dissociates at its bond to Cl", "what_changes": "the surface", "here": "bare monoclinic HfO₂(-111)"}, {"series": "on bare monoclinic HfO₂(-111): MCl₄ dissociates at its bond to Cl", "what_changes": "the central atom M", "here": "Si"}, {"series": "on bare monoclinic HfO₂(-111): SiL₄ dissociates at its bond to L", "what_changes": "the ligand L", "here": "Cl"}, {"series": "on bare monoclinic HfO₂(-111): a precursor of Si dissociates at its bond to Cl", "what_changes": "the rest of the precursor", "here": "SiCl₄"}], "method": {"slab": "The slab was cut from the bulk crystal, with 3 trilayers, of which the lowest is held. Its back is bare and relaxed. The cell has r²SCAN+rVV10's own lattice constants. For this record DFT relaxed all but the 36 held atoms of the slab's 108 (Hf₃₆O₇₂), in a periodic cell of 11.87 by 12.09 Å at 114° (1.31 nm²) that is 27.5 Å high.", "dft": "Plane-wave PAW DFT in our DFT code, with a cutoff of 540 eV (around which the plane waves fade out), the Γ point alone, Gaussian smearing of 0.01 eV and a dipole correction. Each gas is one molecule in a box, at the same cutoff. Structures were converged on r²SCAN+rVV10's own forces, to 0.03 eV/Å unless a doubt says otherwise, by our optimiser, in which a learned potential only chooses the next point. Each energy is then a single point with a search for lower electronic states, magnetic ones included. The values in HSE06-D3(BJ), rev-vdW-DF2, RPBE and ωB97M-V are such single points on r²SCAN+rVV10's structures, and not those methods' own minima or saddles. RPBE has no dispersion term, so can put a state that dispersion binds, as it does a large adsorbed molecule, far too high.", "search": "Paths were searched with the potential PET-MAD (PET-MAD-S 1.6, learned from r²SCAN without spin), with D3(BJ) added. From 16 choices of reacting atoms it relaxed 191 poses with the bonds half made, tried to climb from 22 of them to saddles, and drove the bonds from 52 other starts, and found 9 paths, repeats included. The choices were of these sorts: with the molecule's Si brought to an O atom bonded to two Hf, and its Cl to a Hf atom bonded to six O, across the bond between those; with the molecule's Si brought to an O atom bonded to two Hf, and its Cl to a Hf atom bonded to six O; with the molecule's Si brought to an O atom bonded to three Hf, and its Cl to a Hf atom bonded to six O, across the bond between those; with the molecule's Si brought to an O atom bonded to three Hf, and its Cl to a Hf atom bonded to six O; with the molecule's Si brought to an O atom bonded to four Hf, and its Cl to a Hf atom bonded to six O; with the molecule's Si brought to an O atom bonded to four Hf, and its Cl to a Hf atom bonded to six O, across the bond between those. A second learned potential made 126 further searches for saddles and relaxed 200 poses of the adsorbed gas. The path that is given began as the second potential's proposal. 5 of the lowest paths were then tried in DFT. The record gives one that runs downhill from the gas if there is one, and otherwise the lowest, preferring those without side reactions. A lower path, or another reaction altogether, may exist. Any barrier between the gas and the path's start wasn't searched for in DFT.", "zero_point_terms": "They are harmonic, from the vibrations of 15 atoms at and around the reacting bonds, with all the others held. Each is for r²SCAN+rVV10's own states, and needn't suit a method whose value is between others.", "warnings": "The optimiser's points go through the program's interface for dynamics, which can warn of a trajectory's energy whenever the search jumps to an unrelated structure. A real change of electronic state at a given structure shows against its single point, and is then listed as a doubt."}, "known_errors": ["This sort of step missed our check against measurements. Against 2 measured activation energies of water's and methanol's sticking on Si(001), with zero-point terms added, r²SCAN+rVV10 was off by 0.45 eV on average (123% of their mean size), and too low in each. On the same structures the error was 0.27 eV (74%) in HSE06-D3(BJ), 0.33 eV (92%) in rev-vdW-DF2, 0.15 eV (40%) in RPBE. An apparent activation energy of sticking is only a rough measure of the saddle's energy from the gas. No precursor was checked.", "In 97 random steps of this kind, searched with one potential, a second search with twice the tries found a path more than 0.1 eV lower, or one with no barrier, in 16, where barriers averaged 0.9 eV. Three slower ones hadn't ended, and neither search can find a mechanism that wasn't among its routes.", "On our structures, mostly of non-metals, VASP's single points repeated 133 of r²SCAN+rVV10's barriers to 0.008 eV on average (1% of their mean size), and 159 reaction energies to 0.012 eV (1%). A finer k-mesh moved such values by under 0.01 eV on average (under 1%), and by 0.17 eV at most.", "Energies are electronic ones, extrapolated to no smearing, with no zero-point, thermal or entropy terms and no spin–orbit coupling. They hold for this slab and coverage, and the slab's size wasn't varied for this case."], "doubts": ["Some of these results are doubtful; see the notes after them."], "reacting_bonds": {"site_and_mechanism": "with the molecule's Si brought to an O atom bonded to two Hf, and its Cl to a Hf atom bonded to six O", "bonds_to_form": ["Si109–O107", "Cl111–Hf93"], "bonds_to_break": ["Si109–Cl111"]}, "outcome": "No saddle was found, and the barrier is unknown. The path ran downhill, but from a shallow minimum 1.18 eV above the adsorbed complex, and the way there wasn't calculated. So from that complex this path needs at least that much.", "values": [{"quantity": "barrier", "definition": "No saddle was found, in r²SCAN+rVV10. The other methods didn't test that.", "eV": null}, {"quantity": "adsorption energy", "definition": "The energy of the adsorbed complex less that of the reactants apart. It's negative where the gas binds. In that state O107–Si109 formed already, though none of the step's bonds has parted. Only places near the reacting sites were searched.", "eV": {"r²SCAN+rVV10": -1.8, "HSE06-D3(BJ)": -2.06, "rev-vdW-DF2": -1.46, "RPBE": -0.02, "ωB97M-V": -1.92}, "agreement": "The slab's 4 methods with dispersion agree on the sign, and span 0.60 eV, or 33% of r²SCAN+rVV10's value.", "zero_point_term_to_add_eV": {"r²SCAN+rVV10": 0.03}}, {"quantity": "reaction energy", "definition": "The energy of the path's end less that of the reactants apart. It's negative where the step releases energy. The product is the minimum in which this path ends, and may not be the lowest.", "eV": {"r²SCAN+rVV10": -2.62, "HSE06-D3(BJ)": -2.86, "rev-vdW-DF2": -2.21, "RPBE": -0.91, "ωB97M-V": -2.78}, "agreement": "The slab's 4 methods with dispersion agree on the sign, and span 0.65 eV, or 25% of r²SCAN+rVV10's value. RPBE, without dispersion, has the same sign as r²SCAN+rVV10.", "zero_point_term_to_add_eV": {"r²SCAN+rVV10": 0.03}}, {"quantity": "reaction energy to the lowest product found", "definition": "The same equation's energy, to the lowest product of a separate search over sites and conformers, which a learned potential proposed and DFT relaxed. No path to that product was calculated. This case's series take this value. Its route or site, before it relaxed: with the molecule's Si brought to an O atom bonded to two Hf, and its Cl to a Hf atom bonded to six O, across the bond between those. In it Hf97 is bonded to O73, O76, O94, O100, O103, O107 and Cl111; O107 is bonded to Si109, Hf97 and Hf83; Si109 is bonded to O107, Cl110, Cl112 and Cl113; Cl111 is bonded to Hf90 and Hf97.", "eV": {"r²SCAN+rVV10": -2.86, "HSE06-D3(BJ)": -3.06, "rev-vdW-DF2": -2.43, "RPBE": -0.97, "ωB97M-V": -3.05}, "agreement": "The slab's 4 methods with dispersion agree on the sign, and span 0.63 eV, or 22% of r²SCAN+rVV10's value. RPBE, without dispersion, has the same sign as r²SCAN+rVV10."}], "notes": ["DFT's first path began at -0.63 eV from the reactants apart in r²SCAN+rVV10, had no saddle, and left the barrier unknown. It then tried the proposed paths that have saddles. That gave a path whose saddles and end reach -0.46 eV, and whose last energy, with any further reactions, is -2.58 eV. It was less sound or not clearly better, so this record gives the first. The first's last energy is -2.62 eV."], "states": {"about": "All of these are r²SCAN+rVV10's, unless a key names another method. An atom's number is its place in the cell, and a bonded neighbour is any atom within about 1.3 times the sum of the covalent radii, which at a saddle can be a mere contact. Energies count from the surface before the step, with any arriving gas far away. A slab's gap and edges are those of the whole thin slab at its k-points, surface states and underside included, so they aren't the material's own. Where a molecule has no bound empty level, its LUMO is a state of its box. The dipole is the whole cell's, and is positive where its positive end is on top.", "in_order": [{"state": "the surface before the step", "is": "a minimum", "bonded_neighbours_Å": {"Hf93": "O72 2.00, O105 2.07, O86 2.10, O96 2.15, O100 2.23, O81 2.23", "O107": "Hf83 1.97, Hf97 1.97"}, "bader_charges_e": {"Hf93": 2.69, "O107": -1.25}, "gap_eV": {"r²SCAN+rVV10": 4.56, "HSE06-D3(BJ)": 5.67}, "band_edges_from_the_vacuum_eV": {"r²SCAN+rVV10": {"highest_filled": -6.86, "lowest_empty": -2.3}, "HSE06-D3(BJ)": {"highest_filled": -7.54, "lowest_empty": -1.87}}, "dipole_e_Å": 0.0}, {"state": "the arriving gas", "is": "a molecule of SiCl₄", "lengths_Å": {"Si109–Cl111": 2.02}, "bonded_neighbours_Å": {"Si109": "Cl112 2.02, Cl111 2.02, Cl113 2.02, Cl110 2.02", "Cl111": "Si109 2.02"}, "bader_charges_e": {"Si109": 3.03, "Cl111": -0.76}, "homo_lumo_gap_eV": {"r²SCAN+rVV10": 7.08, "HSE06-D3(BJ)": 7.89}}, {"state": "the adsorbed complex", "is": "a minimum off the path, the lowest that was found with the gas whole, which may lie at another site", "energy_eV": -1.8, "lengths_Å": {"Si109–Cl111": 2.21, "Si109–O107": 1.68, "Cl113–Hf97": 2.65}, "bonded_neighbours_Å": {"Hf97": "O73 2.04, O94 2.06, O76 2.13, O107 2.17, O103 2.20, O100 2.26, Cl113 2.65", "O107": "Si109 1.68, Hf83 2.12, Hf97 2.17", "Si109": "O107 1.68, Cl112 2.11, Cl110 2.12, Cl113 2.20, Cl111 2.21", "Cl111": "Si109 2.21, Hf89 2.84", "Cl113": "Si109 2.20, Hf97 2.65"}, "bader_charges_e": {"Hf97": 2.72, "O107": -1.51, "Si109": 3.04, "Cl111": -0.76, "Cl113": -0.73, "sum over the atoms from the gas": 0.05}, "gap_eV": {"r²SCAN+rVV10": 4.48, "HSE06-D3(BJ)": 5.54}, "dipole_e_Å": -0.61, "other_bonds_since_the_reactants": "Hf89–Cl111 and Hf97–Cl113 formed"}, {"state": "the path's start", "is": "a minimum", "energy_eV": -0.63, "lengths_Å": {"Si109–O107": 3.01, "Cl111–Hf93": 3.21, "Si109–Cl111": 2.04}, "other_bonds_since_the_reactants": "Hf97–Cl113 formed"}, {"state": "the path's end", "is": "a minimum", "energy_eV": -2.62, "lengths_Å": {"Si109–O107": 1.59, "Cl111–Hf93": 2.43, "Si109–Cl111": 3.91}, "bonded_neighbours_Å": {"Hf93": "O105 2.09, O86 2.14, O96 2.14, O72 2.22, O81 2.27, O100 2.33, Cl111 2.43", "O107": "Si109 1.59, Hf83 2.16, Hf97 2.27", "Si109": "O107 1.59, Cl112 2.00, Cl110 2.06, Cl113 2.06", "Cl111": "Hf93 2.43"}, "bader_charges_e": {"Hf93": 2.71, "O107": -1.56, "Si109": 3.12, "Cl111": -0.7, "sum over the atoms from the gas": 0.13}, "gap_eV": {"r²SCAN+rVV10": 4.3, "HSE06-D3(BJ)": 5.33}, "dipole_e_Å": -0.24, "other_bonds_since_the_reactants": "Hf97–Cl113 formed"}]}, "structures": {"about": "Positions in Å of the reacting groups and the atoms that hold them, with the vacuum along +z. The slab is periodic in its plane, so two bonded atoms may be printed a cell apart. The minima and saddles are r²SCAN+rVV10's.", "the path's start": "O72 -1.10 6.55 11.65; O81 -3.19 7.36 12.83; Hf83 2.08 9.13 13.31; O86 0.88 7.48 13.53; Hf93 -1.14 6.91 13.62; O96 0.10 5.17 13.87; Hf97 -0.53 10.83 13.89; O100 -1.73 8.95 14.18; O105 -2.33 5.36 14.33; O107 0.99 9.90 14.76; Si109 0.08 9.26 17.55; Cl110 2.01 9.78 17.65; Cl111 -0.20 7.46 16.64; Cl112 -0.59 9.00 19.45; Cl113 -1.12 10.77 16.81", "the path's end": "O72 -1.09 6.57 11.67; O81 -3.15 7.36 12.93; Hf83 2.16 9.05 13.18; O86 0.90 7.50 13.57; Hf93 -1.13 6.90 13.87; O96 0.09 5.14 13.77; Hf97 -0.68 10.88 13.81; O100 -1.75 9.11 14.22; O105 -2.36 5.26 14.29; O107 1.10 9.93 14.85; Si109 1.29 10.39 16.36; Cl110 2.58 11.99 16.48; Cl111 -0.73 7.04 16.26; Cl112 1.95 9.00 17.64; Cl113 -0.59 11.08 16.85"}, "notes_on_the_results": {"doubts": ["Another proposed path, which might be lower, came to nothing in DFT. It reacted in another way first."]}, "run_times": ["search for the step's paths with the learned potential PET-MAD and D3(BJ) (113 atoms): 13,873 s on 16 vCPUs (AMD EPYC).", "first guesses at the step's saddles with the learned potential PET-MAD and D3(BJ) (113 atoms): 508 s on 16 vCPUs (AMD EPYC).", "searches for saddles and their ends with a learned potential, and not DFT, 3 runs (113 atoms): 5 to 307 s each on one shared H100.", "turning groups about their bonds, with no energies: 2 s on 4 vCPUs (Intel Xeon).", "relaxations with a learned potential, and not DFT, 2 runs (113 atoms): 25 to 47 s each on one shared H100.", "checks of the proposed structures with the learned potential PET-MAD and D3(BJ), 2 runs (113 atoms): 27 to 351 s each on 8 vCPUs (AMD EPYC, Intel Xeon).", "r²SCAN+rVV10 relaxation in our DFT code, with the learned potential PET-MAD choosing the steps, 7 runs (108 to 113 atoms): 40 to 133 s each on 16 vCPUs (AMD EPYC, Intel Xeon).", "r²SCAN+rVV10 single point in our DFT code, with a search for lower electronic states, 15 runs (108 to 113 atoms): 84 to 272 s each on 16 vCPUs (AMD EPYC, AMD EPYC 9755, Intel Xeon, Intel Xeon 6975P-C).", "r²SCAN+rVV10 relaxation of a molecule in our DFT code, with the learned potential PET-MAD choosing the steps (5 atoms): 17 s on 8 vCPUs (AMD EPYC).", "r²SCAN+rVV10 single point of a molecule in our DFT code, with a search for lower electronic states (5 atoms): 19 s on 8 vCPUs (AMD EPYC).", "r²SCAN+rVV10 search for saddles and their ends in our DFT code, with the learned potential PET-MAD choosing the steps, 2 runs (113 atoms): 1,669 to 10,842 s each on 16 vCPUs (Intel Xeon).", "search for the lowest product with the learned potential PET-MAD and D3(BJ) (113 atoms): 647 s on 16 vCPUs (AMD EPYC).", "rev-vdW-DF2 single point in our DFT code, with a search for lower electronic states, 2 runs (108 to 113 atoms): 39 to 75 s each on 16 vCPUs (AMD EPYC, Intel Xeon 6975P-C).", "RPBE single point in our DFT code, with a search for lower electronic states, 2 runs (108 to 113 atoms): 36 to 45 s each on 16 vCPUs (AMD EPYC).", "HSE06-D3(BJ) single point in our DFT code, with a search for lower electronic states (113 atoms): 34 s on one H100.", "ωB97M-V single point in our DFT code, with a search for lower electronic states (113 atoms): 61 s on one H100.", "rev-vdW-DF2 single point of a molecule in our DFT code, with a search for lower electronic states (5 atoms): 16 s on 8 vCPUs (AMD EPYC).", "RPBE single point of a molecule in our DFT code, with a search for lower electronic states (5 atoms): 9 s on 8 vCPUs (AMD EPYC).", "HSE06-D3(BJ) single point of a molecule in our DFT code, with a search for lower electronic states (5 atoms): 19 s on 8 vCPUs (AMD EPYC).", "ωB97M-V single point of a molecule in our DFT code, with a search for lower electronic states (5 atoms): 65 s on 8 vCPUs (AMD EPYC).", "HSE06-D3(BJ) single point in our DFT code, with a search for lower electronic states (108 atoms): 21 s on one H200.", "ωB97M-V single point in our DFT code, with a search for lower electronic states (108 atoms): 51 s on one H200.", "rev-vdW-DF2 single points on 2 structures in our DFT code, with a search for lower electronic states (113 atoms): 220 s on 16 vCPUs (AMD EPYC 9755).", "RPBE single points on 2 structures in our DFT code, with a search for lower electronic states (113 atoms): 181 s on 16 vCPUs (Intel Xeon).", "HSE06-D3(BJ) single points on 2 structures in our DFT code, with a search for lower electronic states (113 atoms): 40 s on one H100.", "ωB97M-V single points on 2 structures in our DFT code, with a search for lower electronic states (113 atoms): 117 s on one H100.", "r²SCAN+rVV10 force constants by finite differences in our DFT code, 9 runs (108 to 113 atoms): 533 to 2,090 s each on 16 vCPUs (AMD EPYC, AMD EPYC 9755, Intel Xeon).", "r²SCAN+rVV10 force constants by finite differences in our DFT code (5 atoms): 69 s on 8 vCPUs (AMD EPYC).", "rev-vdW-DF2 single points on 5 structures in our DFT code, with a search for lower electronic states (113 atoms): 376 s on 16 vCPUs (Intel Xeon).", "RPBE single points on 5 structures in our DFT code, with a search for lower electronic states (113 atoms): 500 s on 16 vCPUs (Intel Xeon).", "HSE06-D3(BJ) single points on 5 structures in our DFT code, with a search for lower electronic states (113 atoms): 110 s on one H100.", "ωB97M-V single points on 5 structures in our DFT code, with a search for lower electronic states (113 atoms): 291 s on one H100."]}